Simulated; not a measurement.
{"formula": "ZnInGaO4", "crystal": "ordered InGaZnO4", "space_group": "R3m", "property": "how much a point defect lowers the lattice thermal conductivity", "of": {"defect": "Mg on Ga's site", "site": "3a (0, 0, 0.4313)", "charge": -1, "unpaired_electrons": 0, "guest's_distance_from_that_site_in_r²SCAN_Å": 0.02, "masses_amu": {"Mg": 24.3, "Ga": 69.7}, "1e20_per_cm3_as_percent_of_the_atoms": 0.12}, "series": ["Defects on Ga's site in ordered InGaZnO4, at a charge of −1, as scatterers of heat", "Mg on Ga's site in ordered InGaZnO4, at each charge, as a scatterer of heat", "Mg on Ga's site in different crystals, at a charge of −1, as a scatterer of heat"], "method": {"programs": "VASP 6.6.1 for the forces, phono3py 4.13 for three-phonon scattering and the Boltzmann equation, FourPhonon 1.3 for four-phonon scattering, and our own scripts for the sum over the three lowest branches, isotope scattering (by Tamura's formula), relaxations, force constants and T-matrix", "steps": ["The defect's spin and starting structure were taken from a separate search of ours in VASP, among several structures. By that search's energies in r²SCAN, set against HSE06's band edges, this is its stable charge for Fermi levels from 0.84 to 3.03 eV above the valence-band top, in a gap of 3.03 eV.", "It was relaxed in r²SCAN in supercells of 63 and 175 sites, and from r²SCAN's structure in HSE06 and in PBEsol in 63, each at that method's own lattice constants, in a uniform background charge. Its distances and stretching constants are given for the large supercell in r²SCAN, and for the small one in the other two.", "In each of those, force constants were calculated for the guest and its first neighbours, and for any far-moved or spin-bearing atoms and their neighbours, by moves of ±0.02 Å, with symmetry used for equivalent atoms. In r²SCAN's small supercell that was done for the nearest 15 atoms, out to about the second neighbours, and every method takes the outer ones' part from there. HSE06 and PBEsol take the change from the small supercell to the large one from r²SCAN. Further out, to about 9 Å, the change in the force constants comes from the defect's strain and the pure crystal's third-order constants.", "Each phonon's rate of scattering is the T-matrix's, which holds to all orders for one defect in an endless crystal (after Mingo and others, 2010). It's averaged over the defect's orientations, multiplied by the concentration, and added to the phonon's other rates. A rate that is given for a frequency is a weighted mean over the phonons within about 12% of it, each scaled to it as the fourth power (or within about 20% and as the square, for the pure crystal's). So near a sharp resonance it can be far from the rate at that very frequency. Mass and bonds interfere, so their separate parts don't add up to the whole. A resonance here is a frequency at which one scattering channel's phase shift rises through an odd multiple of π/2, where that channel scatters as strongly as it can. It may be sharp or very broad, and is counted only if the shift goes on by at least 0.1π before it falls back. The shifts are found with the crystal's spectrum smoothed over about 0.2% of its highest frequency, so a resonance that needs a sharper feature of that spectrum, such as a flat band's edge, isn't counted. In 200 tests on coarser grids of frequencies and wavevectors, 96% gave the same result within 3%. In the others the lowest resonance moved by up to 60%, or was found on only one grid.", "The pure crystal was relaxed in each method, at 0 K and with no thermal expansion. HSE06's was relaxed in r²SCAN with the hybrid's change in the forces and stress added, as found in a supercell of 63 atoms.", "Its harmonic force constants come from moving each atom by ±0.02 Å, in r²SCAN in a supercell of 224 atoms. HSE06's and PBEsol's are those, plus the method's own difference from r²SCAN in 63 atoms. Each supercell has one k-point, away from Γ, and a cutoff of 420 eV. The dipoles' long-range part has VASP's Born charges in PBEsol, and the electronic permittivity in r²SCAN from our DFT code. It's multiplied by 1.07 in HSE06 and 0.89 in PBEsol, as fitted to their distant force constants.", "Its third- and fourth-order constants were fitted to the forces in small, randomly shaken supercells, in r²SCAN and in PBEsol. HSE06 has no fit of its own. It takes r²SCAN's, with the third order multiplied by 0.97, the ratio of the two methods' cubic forces in one shaken supercell.", "The conductivity is the lattice's alone, with three-phonon, four-phonon and natural isotope scattering, and is a mean over directions unless one is named. Relaxation times were summed over a mesh of 4,761 wavevectors, except in the three lowest branches, which our own script summed over 6,000 distinct ones that crowd towards Γ. There the three- and four-phonon rates are interpolated, with the three-phonon ones near Γ calculated on meshes two and four times as fine. For longer waves than were calculated, both are taken to fall as the square of the frequency. What the full solution of the Boltzmann equation adds to the relaxation times' result was taken from a mesh of 729 wavevectors, and the tunnelling between branches was added."], "known_error": "This method missed our pass mark against measurements at 300 K. For 11 impurities that give few free carriers, r²SCAN's added thermal resistivity is typically off by a factor of 1.6, either way, where the mark was 1.5. The worst three are off by 2.5 to 3, and the conductivity itself typically by 22%. Of 21 pairs of their samples that differ clearly, 15 are in the right order. A twelfth impurity gave no result. No oxide is in that check. It's much worse for dopants that give free carriers. For five in Si, 3C-SiC and GaN, the measured added resistivity is typically four times r²SCAN's, and can be far more, probably because the carriers' own scattering is left out. So these values aren't those of a crystal with that many free carriers. The change in the force constants is cut off beyond the nearest atoms, in every method alike. Against r²SCAN's own forces for a frozen sound wave, on ten dopants, that put the bonds' part of the scattering off by about 10% in the middle of the acoustic band, and by a typical factor of 1.5 (2.7 at worst) at the lowest frequencies tested, either way. Against published calculations of 12 defects, r²SCAN's added resistivity is within 40% for nine. For three shallow dopants it's about two to four times smaller than theirs, which we haven't explained."}, "results": {"r²SCAN": {"mean_conductivity_at_300_K_without_free_carriers_W_per_m_K": {"pure": 24.6, "1e17 per cm³": 24.6, "1e18 per cm³": 24.6, "1e19 per cm³": 24.5, "1e20 per cm³": 23.7, "1e21 per cm³": 19.1}, "defects_per_cm3_that_lower_it_by": {"a tenth": 3.1e+20, "half": "over 1e21"}, "with_1e20_defects_per_cm3": {"fall_at_300_K_percent": 4.0, "added_thermal_resistivity_at_300_K_m_K_per_kW": 1.7, "conductivity_at_300_K_with_part_of_the_scattering_W_per_m_K": {"the change of mass alone": 24.1, "the change of the bonds alone": 24.0}, "other_conductivities_W_per_m_K": {"across c, at 300 K": {"pure": 27.8, "with_defects": 26.6}, "along c, at 300 K": {"pure": 18.2, "with_defects": 17.7}, "at 200 K": {"pure": 43.5, "with_defects": 40.7}, "at 400 K": {"pure": 17.2, "with_defects": 16.7}, "at 600 K": {"pure": 10.6, "with_defects": 10.4}, "with boundaries that limit free paths to 20 nm, at 300 K": {"pure": 5.76, "with_defects": 5.49}, "with boundaries that limit free paths to 100 nm, at 300 K": {"pure": 10.4, "with_defects": 9.85}, "with boundaries that limit free paths to 1000 nm, at 300 K": {"pure": 17.0, "with_defects": 16.1}}, "below_which_half_of_the_heat_is_carried_by_relaxation_times_at_300_K": {"frequency_THz": {"pure": 1.7}, "free_path_nm": {"pure": 180}}, "mean_scattering_rates_of_phonons_at_300_K_per_ns": {"0.5 THz": {"by_the_defects": 0.0057, "by_their_mass_alone": 0.0025, "by_their_bonds_alone": 0.0032, "in_the_pure_crystal": 1.8}, "1 THz": {"by_the_defects": 0.089, "by_their_mass_alone": 0.039, "by_their_bonds_alone": 0.05, "in_the_pure_crystal": 8.0}, "1.5 THz": {"by_the_defects": 0.49, "by_their_mass_alone": 0.21, "by_their_bonds_alone": 0.25, "in_the_pure_crystal": 21}, "2 THz": {"by_the_defects": 1.2, "by_their_mass_alone": 0.51, "by_their_bonds_alone": 0.84, "in_the_pure_crystal": 37}, "3 THz": {"by_the_defects": 15, "by_their_mass_alone": 0.88, "by_their_bonds_alone": 16, "in_the_pure_crystal": 130}, "4 THz": {"by_the_defects": 12, "by_their_mass_alone": 2.7, "by_their_bonds_alone": 10, "in_the_pure_crystal": 170}}}, "lowest_resonance": {"frequency_THz": 2.6}, "the_guest's_neighbours": [{"to": "3 O", "distance_Å": 1.99, "stretching_constant_eV_per_Å2": 5.1}, {"to": "1 O", "distance_Å": 2.02, "stretching_constant_eV_per_Å2": 3.8}, {"to": "1 O", "distance_Å": 2.05, "stretching_constant_eV_per_Å2": 3.2}], "Ga's_neighbours_in_the_pure_crystal": [{"to": "3 O", "distance_Å": 1.92, "stretching_constant_eV_per_Å2": 7.7}, {"to": "1 O", "distance_Å": 1.95, "stretching_constant_eV_per_Å2": 5.6}, {"to": "1 O", "distance_Å": 1.97, "stretching_constant_eV_per_Å2": 5.3}], "principal_stiffnesses_against_moving_that_atom_alone_eV_per_Å2": {"Mg": [11.6, 13.8, 13.8], "Ga in the pure crystal": [17.6, 20.7, 20.7]}}, "HSE06": {"mean_conductivity_at_300_K_without_free_carriers_W_per_m_K": {"pure": 25.5, "1e17 per cm³": 25.5, "1e18 per cm³": 25.5, "1e19 per cm³": 25.4, "1e20 per cm³": 24.5, "1e21 per cm³": 19.8}, "defects_per_cm3_that_lower_it_by": {"a tenth": 3.1e+20, "half": "over 1e21"}, "with_1e20_defects_per_cm3": {"fall_at_300_K_percent": 3.9, "added_thermal_resistivity_at_300_K_m_K_per_kW": 1.6, "conductivity_at_300_K_with_part_of_the_scattering_W_per_m_K": {"the change of mass alone": 24.9, "the change of the bonds alone": 24.8}, "other_conductivities_W_per_m_K": {"across c, at 300 K": {"pure": 28.7, "with_defects": 27.5}, "along c, at 300 K": {"pure": 19.1, "with_defects": 18.5}, "at 200 K": {"pure": 44.8, "with_defects": 42.0}, "at 400 K": {"pure": 17.8, "with_defects": 17.3}, "at 600 K": {"pure": 11.0, "with_defects": 10.8}, "with boundaries that limit free paths to 20 nm, at 300 K": {"pure": 5.88, "with_defects": 5.6}, "with boundaries that limit free paths to 100 nm, at 300 K": {"pure": 10.7, "with_defects": 10.1}, "with boundaries that limit free paths to 1000 nm, at 300 K": {"pure": 17.4, "with_defects": 16.6}}, "below_which_half_of_the_heat_is_carried_by_relaxation_times_at_300_K": {"frequency_THz": {"pure": 1.7}, "free_path_nm": {"pure": 180}}, "mean_scattering_rates_of_phonons_at_300_K_per_ns": {"0.5 THz": {"by_the_defects": 0.0055, "by_their_mass_alone": 0.0023, "by_their_bonds_alone": 0.0032, "in_the_pure_crystal": 1.7}, "1 THz": {"by_the_defects": 0.083, "by_their_mass_alone": 0.036, "by_their_bonds_alone": 0.048, "in_the_pure_crystal": 8.2}, "1.5 THz": {"by_the_defects": 0.43, "by_their_mass_alone": 0.2, "by_their_bonds_alone": 0.23, "in_the_pure_crystal": 20}, "2 THz": {"by_the_defects": 1.1, "by_their_mass_alone": 0.48, "by_their_bonds_alone": 0.8, "in_the_pure_crystal": 35}, "3 THz": {"by_the_defects": 23, "by_their_mass_alone": 0.68, "by_their_bonds_alone": 23, "in_the_pure_crystal": 120}, "4 THz": {"by_the_defects": 11, "by_their_mass_alone": 2.7, "by_their_bonds_alone": 10, "in_the_pure_crystal": 170}}}, "lowest_resonance": {"frequency_THz": 2.7}, "the_guest's_neighbours": [{"to": "3 O", "distance_Å": 1.99, "stretching_constant_eV_per_Å2": 4.8}, {"to": "1 O", "distance_Å": 2.03, "stretching_constant_eV_per_Å2": 3.6}, {"to": "1 O", "distance_Å": 2.05, "stretching_constant_eV_per_Å2": 3.0}], "Ga's_neighbours_in_the_pure_crystal": [{"to": "3 O", "distance_Å": 1.91, "stretching_constant_eV_per_Å2": 7.0}, {"to": "2 O", "distance_Å": 1.96, "stretching_constant_eV_per_Å2": 4.8}], "principal_stiffnesses_against_moving_that_atom_alone_eV_per_Å2": {"Mg": [11.5, 13.4, 13.4], "Ga in the pure crystal": [17.0, 20.2, 20.2]}}, "PBEsol": {"mean_conductivity_at_300_K_without_free_carriers_W_per_m_K": {"pure": 23.3, "1e17 per cm³": 23.3, "1e18 per cm³": 23.3, "1e19 per cm³": 23.2, "1e20 per cm³": 22.4, "1e21 per cm³": 18.2}, "defects_per_cm3_that_lower_it_by": {"a tenth": 3.2e+20, "half": "over 1e21"}, "with_1e20_defects_per_cm3": {"fall_at_300_K_percent": 3.8, "added_thermal_resistivity_at_300_K_m_K_per_kW": 1.7, "conductivity_at_300_K_with_part_of_the_scattering_W_per_m_K": {"the change of mass alone": 22.8, "the change of the bonds alone": 22.7}, "other_conductivities_W_per_m_K": {"across c, at 300 K": {"pure": 26.2, "with_defects": 25.1}, "along c, at 300 K": {"pure": 17.5, "with_defects": 17.0}, "at 200 K": {"pure": 41.0, "with_defects": 38.4}, "at 400 K": {"pure": 16.3, "with_defects": 15.8}, "at 600 K": {"pure": 10.2, "with_defects": 10.0}, "with boundaries that limit free paths to 20 nm, at 300 K": {"pure": 5.48, "with_defects": 5.22}, "with boundaries that limit free paths to 100 nm, at 300 K": {"pure": 9.81, "with_defects": 9.32}, "with boundaries that limit free paths to 1000 nm, at 300 K": {"pure": 16.0, "with_defects": 15.3}}, "below_which_half_of_the_heat_is_carried_by_relaxation_times_at_300_K": {"frequency_THz": {"pure": 1.6}, "free_path_nm": {"pure": 190}}, "mean_scattering_rates_of_phonons_at_300_K_per_ns": {"0.5 THz": {"by_the_defects": 0.0059, "by_their_mass_alone": 0.0027, "by_their_bonds_alone": 0.0032, "in_the_pure_crystal": 1.9}, "1 THz": {"by_the_defects": 0.091, "by_their_mass_alone": 0.042, "by_their_bonds_alone": 0.049, "in_the_pure_crystal": 8.4}, "1.5 THz": {"by_the_defects": 0.49, "by_their_mass_alone": 0.23, "by_their_bonds_alone": 0.25, "in_the_pure_crystal": 22}, "2 THz": {"by_the_defects": 1.3, "by_their_mass_alone": 0.54, "by_their_bonds_alone": 1.0, "in_the_pure_crystal": 40}, "3 THz": {"by_the_defects": 8.1, "by_their_mass_alone": 1.2, "by_their_bonds_alone": 9.2, "in_the_pure_crystal": 120}, "4 THz": {"by_the_defects": 16, "by_their_mass_alone": 4.1, "by_their_bonds_alone": 13, "in_the_pure_crystal": 190}}}, "lowest_resonance": {"frequency_THz": 2.5}, "the_guest's_neighbours": [{"to": "3 O", "distance_Å": 1.99, "stretching_constant_eV_per_Å2": 5.0}, {"to": "1 O", "distance_Å": 2.03, "stretching_constant_eV_per_Å2": 3.8}, {"to": "1 O", "distance_Å": 2.05, "stretching_constant_eV_per_Å2": 3.2}], "Ga's_neighbours_in_the_pure_crystal": [{"to": "3 O", "distance_Å": 1.91, "stretching_constant_eV_per_Å2": 6.9}, {"to": "1 O", "distance_Å": 1.96, "stretching_constant_eV_per_Å2": 5.1}, {"to": "1 O", "distance_Å": 1.97, "stretching_constant_eV_per_Å2": 4.8}], "principal_stiffnesses_against_moving_that_atom_alone_eV_per_Å2": {"Mg": [11.3, 13.0, 13.0], "Ga in the pure crystal": [16.3, 19.0, 19.0]}}}, "agreement": "At 300 K, 1e20 of these defects per cm³ lower the mean conductivity by 4% in r²SCAN, 3.9% in HSE06 and 3.8% in PBEsol. So the methods agree closely on the added resistivity, whose largest value is 1.09 times the smallest. Beside that of the Ga that it replaces, the guest's mean stiffness is 34% lower in r²SCAN, 33% lower in HSE06 and 32% lower in PBEsol. In every method the changes of mass and of the bonds scatter about equally. The lowest resonance is at 2.6 THz in r²SCAN, 2.7 THz in HSE06 and 2.5 THz in PBEsol.", "structure": {"host": {"cell_in_Å": {"r²SCAN": {"a": 3.317, "c": 25.809}, "HSE06": {"a": 3.313, "c": 25.837}, "PBEsol": {"a": 3.317, "c": 25.791}}, "sites_in_r²SCAN": [["Zn", "3a", 0.0, 0.0, -0.0004], ["In", "3a", 0.0, 0.0, 0.2153], ["Ga", "3a", 0.0, 0.0, 0.4313], ["O", "3a", 0.0, 0.0, 0.0973], ["O", "3a", 0.0, 0.0, 0.3548], ["O", "3a", 0.0, 0.0, 0.507], ["O", "3a", 0.0, 0.0, 0.9232]], "starting_structure": "a calculated one from the Materials Project"}, "the_guest's_place_in_r²SCAN_as_fractions_of_the_cell": [0.0, 0.0, 0.431], "nearby_atoms_in_r²SCAN_in_Å_from_the_guest_with_x_along_a_and_y_in_the_plane_of_a_and_b": [["Mg", 0.0, 0.0, 0.0], ["O", -1.72, 0.99, -0.02], ["O", 0.0, -1.99, -0.02], ["O", 1.72, 0.99, -0.02], ["O", 0.0, 0.0, 2.02], ["O", 0.0, 0.0, -2.05], ["Zn", -1.65, 0.95, -2.49], ["Zn", 0.0, -1.9, -2.49], ["Zn", 1.65, 0.95, -2.49], ["Ga", 1.64, -2.88, 0.01], ["Ga", 1.67, 2.86, 0.01], ["Ga", -1.67, 2.86, 0.01], ["Ga", 3.31, 0.01, 0.01], ["Ga", -3.31, 0.01, 0.01], ["Ga", -1.64, -2.88, 0.01]]}, "notes": {"on all the methods": ["These values are for this defect alone, spread at random, with no clusters or precipitates. The higher concentrations may be far more than the crystal can dissolve.", "A charged defect comes with free carriers or with other defects that balance its charge, and their own scattering is left out, as is any heat that carriers conduct. For a shallow dopant, the free carriers can scatter more than the dopant does.", "The charge's pull on the ions is included only within the supercell. In 16 tests in r²SCAN, carrying it on to 11 Å by Coulomb's law typically raised the added resistivity by about 10% (from −4 to +21%), so it's probably a little low here, unless other charges screen that pull. The rates at the lowest frequencies typically rose by half, and at most nearly threefold, while some others fell. In 56 more tests it moved the lowest resonance by over 10% in about a tenth, and at most by a factor of two.", "Spin–orbit coupling is left out.", "In r²SCAN, the added resistivity at 1e20 per cm³ changes by 0.13% without the finest mesh of wavevectors, by relaxation times, and by 7.3% if the second neighbours' own force constants come from the strain alone.", "The real material's atoms are disordered, which scatters phonons strongly. This ordered model conducts much better, so a defect lowers its conductivity by a larger share.", "The pure crystal's own force constants and scattering rates were calculated once beforehand, in 1,491 core-hours, which the runs below leave out.", "VASP prints its BRMIX warning once in a charged cell's first, rough run, since that starts from neutral atoms' density. That one is harmless."]}, "run_times": ["r²SCAN relaxation in VASP (63 atoms): 750 s on 16 vCPUs (AMD EPYC).", "r²SCAN force constants in VASP, 2 runs (63 atoms): 618 to 2,258 s each on 16 vCPUs (AMD EPYC, Intel Xeon).", "the change in the force constants, and the supercell's stability, 4 runs: 1 to 2 s each on 4 vCPUs (AMD EPYC, Intel Xeon).", "r²SCAN relaxation in VASP (175 atoms): 2,009 s on 32 vCPUs (AMD EPYC).", "r²SCAN force constants in VASP, 4 runs (175 atoms): 1,716 to 5,312 s each on 32 vCPUs (AMD EPYC, Intel Xeon).", "the T-matrix, and the Boltzmann equation in phono3py, 3 runs: 180 to 195 s each on 16 vCPUs (AMD EPYC, Intel Xeon).", "the scattering's phase shifts, for any resonances, 3 runs: 83 to 95 s each on 16 vCPUs (AMD EPYC).", "HSE06 relaxation in VASP (63 atoms): 900 s on 16 vCPUs (AMD EPYC).", "HSE06 force constants in VASP, 4 runs (63 atoms): 1,728 to 2,556 s each on 16 vCPUs (AMD EPYC, Intel Xeon).", "PBEsol relaxation in VASP (63 atoms): 273 s on 16 vCPUs (AMD EPYC).", "PBEsol force constants in VASP (63 atoms): 1,873 s on 16 vCPUs (AMD EPYC)."]}